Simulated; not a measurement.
{"formula": "SrNiF5", "space_group": "C2/c", "property": "band gap", "method": {"name": "HSE06, without phonons or spin–orbit coupling", "program": "dft", "known_error": "In our tests on 44 magnetic insulators of 3d metals, HSE06 missed the measured gap, mostly an edge of absorption, by 0.7 eV on average, and was usually too wide."}, "notes": ["Excitations within a partly filled d shell can absorb light far below this gap.", "Coordinates of k are in the reciprocal axes of the conventional cell.", "The remaining notes are on the crystal's structure and ground state.", "r²SCAN+U can choose the wrong magnetic order, or give one to a crystal that really has none."], "caution": "The crystal's structure or ground state is in some doubt; see the notes after the results.", "values": {"band_gap_eV": 3.6, "gap_type": "indirect", "valence_top_at": "zone-boundary point k = (0.5, 0.5, −0.5)", "conduction_bottom_at": "zone-boundary point k = (1, 0, 0)", "least_direct_gap_eV": 3.72, "least_direct_gap_at": "zone-boundary point k = (1, 0, −0.5)", "sizes_of_the_largest_moments_within_atomic_spheres_μB": {"Ni": 0.85}}, "structure": {"cell": {"a": 9.234, "b": 6.414, "c": 7.973, "beta": 115.95}, "sites": [["Sr", "4e", 0, 0.4496, 0.25], ["Ni", "4a", 0, 0, 0], ["F", "4e", 0, 0.0619, 0.25], ["F", "8f", 0.0154, 0.2833, 0.977], ["F", "8f", 0.2134, 0.0221, 0.6105]], "relaxed_in": "r²SCAN+U (U = 2.4 eV on Ni)", "starting_structure": "a calculated one, made by putting other elements into a structure from the Materials Project or the Crystallography Open Database and relaxing it with the learned potential PET-OMat"}, "ground_state": {"method": "r²SCAN+U", "program": "dft", "energy_above_hull_meV_per_atom": 31, "band_gap_eV": 1.81, "magnetic_order": "antiferromagnetic"}, "notes_on_the_results": {"notes": ["The remaining notes are on the crystal's structure and ground state.", "The crystal lies 31 meV per atom above another structure of this formula, one built by analogy with a form of BaMnF₅, in space group P2_12_12_1."]}, "run_times": {"this_property": ["HSE06 single point with band energies (14 atoms, 45 k-points, bands at 8 k-points, spin-polarised): 57 s on 16 vCPUs (AMD EPYC)."]}}